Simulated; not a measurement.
{"formula": "Nb6CoGa2", "space_group": "P-62m", "property": "orbital make-up of the electronic states", "method": {"name": "r²SCAN, with Löwdin's projections of the states", "program": "our DFT code", "known_error": "In our tests on 61 crystals, our DFT code and VASP agreed within 0.05 eV on a centre and 1 point on a share nine times in ten, but another choice of orbitals often changes a share by 10 to 60% of itself, and typically moves a centre by 0.1 eV, or by 0.3 for an early metal's d and 0.7 for a metal's p."}, "notes": ["Our DFT code projects the states on free atoms' orbitals, made orthogonal by Löwdin's method, and our own script averages over energy, so counts and shares are approximate.", "A shell's centre is the mean energy of the middle 80% of its filled states, over all its element's atoms, and its marks are the means around their 10% and 90% points. Its count includes its share of the bonds, so a formally empty shell has one too.", "Energies are from the Fermi level, and states are counted down to −12 eV, or −17 for Nb 4d, Ga 4s and Ga 4p. A shell may have gaps between its marks, so its centre is a mean and needn't be a level. Weight in a distant band can pull a mark far out, and the centre too.", "Densities of states are of both spins, and are converged to about 5%, except beside narrow peaks and in dips. Those at the Fermi level are averaged over about 0.1 eV, so beside a steep edge they take in its tail.", "The rest of the states lies in shells that aren't named, such as most elements' outer s, or in no orbital, as between the atoms. Most metals' empty p shells aren't projected on, so their neighbours' counts and shares take in part of that weight.", "The remaining notes are on the crystal's structure and ground state.", "r²SCAN puts the magnetic metals Cr, Fe and Co too low in energy beside many of their compounds, so one that has been made can seem unstable, most of all where that element is among its competing phases."], "values": {"filled_shells": {"Nb 4d": {"electrons_per_atom": 4.2, "centre_eV": -1.98, "lower_mark_eV": -4.3, "upper_mark_eV": -0.5}, "Co 3d": {"electrons_per_atom": 7.8, "centre_eV": -2.48, "lower_mark_eV": -3.5, "upper_mark_eV": -0.9}, "Ga 4s": {"electrons_per_atom": 1.0, "centre_eV": -6.91, "lower_mark_eV": -8.1, "upper_mark_eV": -3.4}, "Ga 4p": {"electrons_per_atom": 2.3, "centre_eV": -2.52, "lower_mark_eV": -4.8, "upper_mark_eV": -0.8}}, "states_at_the_fermi_level_per_eV_per_atom": 0.57, "mean_states_per_eV_per_atom_in_ranges_from_the_fermi_level": {"−1.5 to 0 eV": 1.06, "−0.3 to 0 eV": 0.65, "0 to 0.3 eV": 0.57, "0 to 1.5 eV": 0.8}, "shares_at_the_fermi_level_percent": {"Nb 4d": 74, "Co 3d": 12, "Ga 4p": 6, "the rest": 8}, "states_at_the_fermi_level_per_eV_per_atom_of_its_element": {"Nb 4d": 0.63, "Co 3d": 0.6, "Ga 4s": 0.011, "Ga 4p": 0.16}}, "structure": {"cell": {"a": 7.153, "c": 3.382}, "sites": [["Nb", "3f", 0.4113, 0, 0], ["Nb", "3g", 0.7479, 0, 0.5], ["Co", "1a", 0, 0, 0], ["Ga", "2d", "1/3", "2/3", 0.5]], "relaxed_in": "r²SCAN", "starting_structure": "a calculated one from the Alexandria database"}, "ground_state": {"method": "r²SCAN", "program": "our DFT code", "energy_above_hull_meV_per_atom": 30, "magnetic_order": "none"}, "notes_on_the_results": {"notes": ["Within 1.5 eV of the Fermi level the density of states, per eV and atom and averaged over about 0.1 eV, is highest (1.42) at −0.70 eV. Within 1.5 eV of the Fermi level it is lowest (0.41) at +0.60 eV."]}, "run_times": {"this_property": ["Our DFT code, r²SCAN single point with density of states (9 atoms, 396 k-points, 2,299-point k-mesh for the density of states): 22 s on 16 vCPUs (AMD EPYC)."]}}